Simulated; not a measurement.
{"formula": "Sr2CrOsO6", "space_group": "R-3", "property": "Mössbauer parameters", "of": {"nucleus": "189Os"}, "method": {"name": "r²SCAN", "program": "dft", "known_error": "These runs use the DFT code's usual PAW data, as the ground state did."}, "notes": ["Those differ slightly, which adds to the error of any difference between the runs, and can by itself fail a check.", "The parameters are for atoms at rest. Velocities are for the γ ray of 36.2 keV. They are calculated without the U, on the structure and in the magnetic order that r²SCAN+U gave. The coupling is eQVzz, for the ground level's tabulated quadrupole moment Q of +860 mb (Stone, IAEA, INDC(NDS)-0833, 2021).", "The hyperfine field rests on the calculated magnetic order, leaves out its orbital and dipolar parts, which can be as large, and isn't given as a value. It has hardly been tested at this nucleus, and may be several times off.", "The isomer shift is against a source of ¹⁸⁹Ir, from the density at the nucleus by a straight line that is fitted to the measured shifts of 5 sites. So few sites, none of them in an alloy, make the known error itself unsure, and three of them are complex ions, which we calculated in salts of our own choice. We haven't compared this nucleus's calculated couplings with measured ones.", "Spin–orbit coupling is left out, which can move the gradients at and beside Os. In our tests it moved some heavy elements' by next to nothing, and Bi's in Bi₂Se₃ by over half.", "The gradients are those of the magnetic state, whose order, uneven filling of the orbitals or slight distortion can give a site a gradient or an asymmetry that the structure's symmetry forbids.", "The gradient at Os depends on how its open d shell is filled, which spin–orbit coupling, left out here, can change. In our tests on four salts of Fe with nearly degenerate d orbitals, the splittings were mostly 1.6 to 3 times too large.", "The remaining notes are on the crystal's structure and ground state.", "With spin–orbit coupling a gap in r²SCAN+U is usually too narrow, so it needn't be nearer the real one than the gap without.", "The magnetic orders were compared without spin–orbit coupling, which is strong on Os, and can change which is lowest.", "r²SCAN+U can choose the wrong magnetic order, or give one to a crystal that really has none."], "caution": "The crystal's structure or ground state is in some doubt; see the notes after the results.", "values": {"sites": {"Os": {"isomer_shift_mm_per_s": 0.11, "quadrupole_coupling_mm_per_s": 0.46, "Vzz_1e21_V_per_m2": 0.65, "asymmetry": 0, "Vzz_axis": "along c", "contact_hyperfine_field_T": null}}}, "structure": {"cell": {"a": 5.535, "c": 13.459}, "sites": [["Sr", "6c", 0, 0, 0.2499], ["Cr", "3a", 0, 0, 0], ["Os", "3b", 0, 0, 0.5], ["O", "18f", 0.001, 0.4666, 0.2498]], "relaxed_in": "r²SCAN+U (U = 1 eV on Cr)", "starting_structure": "a calculated one from the Materials Project"}, "ground_state": {"method": "r²SCAN+U", "program": "dft", "energy_above_hull_meV_per_atom": 0, "magnetic_order": "ferrimagnetic"}, "notes_on_the_results": {"notes": ["At Os the calculation gives a contact hyperfine field of size 91.4 T.", "By Löwdin's projections in the DFT code, Os's d orbitals hold 5.78 electrons, and dxy + dx²−y² − (dxz + dyz)/2 − dz² is −0.01, with z along the axis of Vzz. These counts move charge from anions to cations, so they compare only between sites with like neighbours, and to about 0.03 electron. A positive imbalance makes Vzz more positive, but uneven p orbitals, which aren't counted, often outweigh it.", "The remaining notes are on the crystal's structure and ground state.", "The crystal has moments on Os, which has no U, and in our tests on such compounds the gap in r²SCAN+U was typically a third of HSE06's."]}, "run_times": {"this_property": ["r²SCAN single point with electric field gradients (10 atoms, 7×7×7 k-mesh, spin-polarised): 70 s on 4 vCPUs (Intel Xeon).", "r²SCAN single point, 2 runs (10 atoms, spin-polarised): 8 s (4×4×4 k-mesh) and 15 s (7×7×7 k-mesh) on 4 vCPUs (AMD EPYC).", "r²SCAN single point (10 atoms, 7×7×7 k-mesh, spin-polarised): 39 s on 4 vCPUs (AMD EPYC).", "Together these used 8.8 vCPU-minutes."]}}